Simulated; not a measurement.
{"material": "MoAl₅ on BeTe(001)", "family": "metallic compounds on III–V and II–VI semiconductors", "design": {"semiconductor": "BeTe", "face": "(001)", "contact": "MoAl5"}, "name": "MoAl₅ on BeTe(001)", "semiconductor": "BeTe", "semiconductor_face": "(001)", "contact": "MoAl5", "contact_structure": "relaxed from COD 1522874", "contact_space_group": "P6_322", "spin": "none, so any magnetic order is left out", "terminating_element": null, "segregated_element": null, "method": "Periodic cells of alternating semiconductor and contact, each with two interfaces and its own orientation of the contact, which takes the strain. The learned potential PET-MAD chose each cell's endings and arrangement. Our DFT code then relaxed all but the semiconductor's middle in r²SCAN (PAW, 480 eV). A barrier joins r²SCAN's Fermi level to the bulk's HSE06 band edges through the electrostatic potential in that middle, with spin–orbit coupling in the valence edge. It and the interface energy are means of the cell's two interfaces. The interface energy is against the bulk semiconductor and the strained contact, whose strain energy is the learned potential's, at the chemical potentials given, which are in the middle of any range that is left free, and against the pure element for any added atoms. That with no reservoir has each cell at the potentials that favour it least, of those that the two crystals allow. A relaxation has settled once its forces are under 0.12 eV/Å and the next step promises under 0.03 eV, or once they are under 0.35 eV/Å and two steps have gained under 0.03 eV.", "check_against_measurements": {"summary": "This method failed its comparison with measurements on such contacts. Against 47 published barriers of cleanly laid contacts on III–V crystals, nearly all pure metals and two on an antimony-covered face, it was 0.30 eV off (root mean square), and 0.19 eV too low on average. The difference between two contacts on one crystal was 0.22 eV off, which is worse than the 0.17 eV of predicting none, though the difference between two semiconductors under one metal did beat that. These compounds, the ordered alloys and interface energies are unchecked. So these values are this method's, and aren't known to be a real contact's.", "properties": {}}, "notes": ["with one cell, the barrier is that of the arrangement found, and another search could give a different one", "every interface is clean and at 0 K; the search lets the outer 3 to 4 Å of each crystal mix, which for a reactive metal can take up most or all of the contact, as that may be only 11 Å thick", "the search is short and can miss the lowest arrangement, and the barriers have no image lowering or band bending", "the k-mesh is shifted to leave out the zone's centre, so states at a band's very edge aren't sampled; a negative barrier means that the Fermi level lies in the band, and its size is rough", "VASP supplied the band edges' small steps from the k-mesh to the true extrema, and the spin–orbit shift", "the comparison with measurements above has no II–VI crystal; in a separate one, electron barriers on ZnS, ZnTe and CdTe were nearly 0.4 eV too low"], "caution": "Some of these results are doubtful; see the notes after them.", "electron_barrier_eV": 1.5, "hole_barrier_eV": 0.91, "hse06_band_gap_eV": 2.41, "interface_energy_J_per_m2": 1.26, "interface_energy_with_no_reservoir_J_per_m2": 1.7, "values_are": "means over the cells", "cells_without_a_result": 0, "barrier_standard_error_eV": 0.14, "barrier_standard_error_is": "from the 0.14 eV by which such a contact's cells usually scatter", "chemical_potentials_against_the_elements_eV": {"Be": -0.47, "Te": -0.47, "Mo": -0.8, "Al": -0.16}, "cells": [{"contact_face": "(0001)", "contact_strains_percent": [-1.4, -5.1], "area_angstrom2": 96.1, "formula": "Al115Be48Mo20Te54", "electron_barrier_eV": 1.5, "hole_barrier_eV": 0.91, "interface_energy_J_per_m2": 1.26, "rough_electron_barriers_at_the_semiconductors_upper_and_lower_faces_from_the_field_in_its_middle_eV": [1.6, 1.39], "k_mesh": [4, 2, 1], "largest_force_eV_per_angstrom": 0.091, "relaxation_settled": true, "thickest_mixed_layer_angstrom": 0.0, "contact_atoms": 135, "contact_atoms_over_3.6_angstrom_from_the_semiconductors": 107, "structure_from_the_learned_potential": {"lattice_angstrom": [[-8.005, 0.0, 0.0], [-4.002, -12.007, 0.0], [1.301, -4.641, 45.705]], "species": ["Al", "Al", "Al", "Mo", "Al", "Al", "Al", "Al", "Mo", "Al", "Al", "Al", "Mo", "Mo", "Mo", "Al", "Al", "Al", "Al", "Al", "Al", "Al", "Al", "Al", "Al", "Al", "Al", "Al", "Al", "Al", "Te", "Te", "Te", "Te", "Te", "Te", "Be", "Be", "Be", "Be", "Be", "Be", "Te", "Te", "Te", "Te", "Te", "Te", "Be", "Be", "Be", "Be", "Be", "Be", "Te", "Te", "Te", "Te", "Te", "Te", "Be", "Be", "Be", "Be", "Be", "Be", "Te", "Te", "Te", "Te", "Te", "Te", "Be", "Be", "Be", "Be", "Be", "Be", "Te", "Te", "Te", "Te", "Te", "Te", "Be", "Be", "Be", "Be", "Be", "Be", "Te", "Te", "Te", "Te", "Te", "Te", "Be", "Be", "Be", "Be", "Be", "Be", "Te", "Te", "Te", "Te", "Te", "Te", "Be", "Be", "Be", "Be", "Be", "Be", "Te", "Te", "Te", "Te", "Te", "Te", "Be", "Be", "Be", "Be", "Be", "Be", "Te", "Te", "Te", "Te", "Te", "Te", "Al", "Al", "Al", "Al", "Al", "Al", "Al", "Al", "Al", "Al", "Al", "Al", "Al", "Al", "Al", "Al", "Mo", "Al", "Al", "Al", "Mo", "Mo", "Al", "Mo", "Al", "Al", "Al", "Al", "Al", "Mo", "Al", "Al", "Al", "Al", "Al", "Al", "Al", "Al", "Al", "Al", "Al", "Al", "Al", "Al", "Al", "Al", "Al", "Al", "Al", "Al", "Al", "Al", "Al", "Al", "Al", "Mo", "Mo", "Mo", "Mo", "Mo", "Al", "Al", "Al", "Al", "Al", "Al", "Al", "Al", "Al", "Al", "Al", "Al", "Al", "Al", "Al", "Al", "Al", "Al", "Al", "Al", "Al", "Al", "Al", "Al", "Al", "Mo", "Mo", "Mo", "Mo", "Mo", "Al", "Al", "Al", "Al", "Al", "Al", "Al", "Al", "Al", "Al", "Al", "Al", "Al", "Al", "Al"], "cartesian_positions_angstrom": [[-6.656, -4.062, -16.148], [-10.654, -11.265, -16.161], [-2.656, -6.469, -16.138], [-3.982, -8.894, -16.142], [-6.656, -8.87, -16.131], [-2.648, -1.663, -16.121], [-9.311, -4.064, -16.113], [-5.312, -11.268, -16.122], [-7.986, -1.671, -16.11], [-5.304, -6.472, -16.102], [-9.305, -8.869, -16.099], [-5.309, -1.663, -16.088], [-3.984, -4.08, -16.068], [-7.986, -11.268, -16.073], [-7.987, -6.473, -16.066], [-10.638, -8.056, -13.935], [-5.322, -8.055, -13.927], [-1.33, -0.832, -13.898], [-6.632, -0.833, -13.908], [-5.342, -3.242, -13.881], [-2.618, -3.243, -13.887], [-6.626, -5.624, -13.886], [-9.34, -5.62, -13.882], [-9.34, -10.432, -13.866], [-6.628, -10.434, -13.865], [-3.976, -0.804, -13.809], [-7.982, -3.259, -13.801], [-3.979, -10.494, -13.818], [-7.979, -8.029, -13.746], [-3.977, -5.68, -13.752], [-7.991, -6.242, -11.444], [-8.003, -1.868, -11.431], [-4.008, -2.165, -11.386], [-8.003, -10.261, -11.331], [-3.999, -9.641, -11.287], [-3.992, -5.781, -11.1], [-2.001, -2.022, -9.943], [-6.008, -2.011, -9.937], [-5.999, -10.002, -9.928], [-10.009, -10.001, -9.924], [-9.977, -6.013, -9.878], [-6.017, -6.008, -9.88], [-6.015, -0.009, -8.527], [-1.988, -0.014, -8.534], [-6.063, -3.987, -8.495], [-1.934, -3.992, -8.495], [-6.039, -8.016, -8.488], [-9.962, -8.015, -8.484], [-4.0, -4.003, -7.113], [-4.001, -0.005, -7.098], [-4.001, -8.008, -7.092], [-0.001, -0.008, -7.078], [-8.001, -8.006, -7.032], [-8.002, -3.973, -7.019], [-8.004, -5.998, -5.646], [-8.004, -1.98, -5.641], [-4.001, -6.003, -5.685], [-4.001, -2.008, -5.685], [-8.003, -10.023, -5.662], [-4.002, -10.006, -5.676], [-6.004, -10.006, -4.245], [-6.004, -6.004, -4.245], [-10.006, -10.006, -4.245], [-2.001, -6.004, -4.245], [-2.001, -2.001, -4.245], [-6.004, -2.001, -4.245], [-6.004, -8.005, -2.83], [-6.004, -4.002, -2.83], [-10.006, -8.005, -2.83], [-2.001, -4.002, -2.83], [-2.001, 0.0, -2.83], [-6.004, 0.0, -2.83], [-4.002, -12.007, -1.415], [-4.002, -8.005, -1.415], [-8.005, -12.007, -1.415], [-8.005, -8.005, -1.415], [-8.005, -4.002, -1.415], [-4.002, -4.002, -1.415], [-4.002, -10.006, 0.0], [-4.002, -6.004, 0.0], [-8.005, -10.006, 0.0], [-8.005, -6.004, 0.0], [-8.005, -2.001, 0.0], [-4.002, -2.001, 0.0], [-6.004, -2.001, 1.415], [-10.006, -10.006, 1.415], [-2.001, -2.001, 1.415], [-6.004, -10.006, 1.415], [-6.004, -6.004, 1.415], [-2.001, -6.004, 1.415], [-6.004, 0.0, 2.83], [-10.006, -8.005, 2.83], [-2.001, 0.0, 2.83], [-6.004, -8.005, 2.83], [-6.004, -4.002, 2.83], [-2.001, -4.002, 2.83], [-4.002, -4.002, 4.245], [-8.005, -12.007, 4.245], [-8.005, -4.002, 4.245], [-4.002, -12.007, 4.245], [-4.002, -8.005, 4.245], [-8.005, -8.005, 4.245], [-4.004, -1.99, 5.632], [-8.006, -10.011, 5.694], [-8.006, -2.005, 5.663], [-4.004, -10.014, 5.656], [-4.004, -6.005, 5.634], [-8.005, -6.004, 5.696], [-2.027, -1.99, 7.048], [-5.983, -1.992, 7.049], [-5.961, -6.003, 7.079], [-2.048, -6.002, 7.079], [-10.036, -10.018, 7.094], [-5.977, -10.019, 7.095], [-2.075, -3.971, 8.477], [-5.937, -3.973, 8.478], [-5.955, -8.008, 8.505], [-10.06, -8.007, 8.505], [-6.025, -0.035, 8.525], [-1.985, -0.036, 8.526], [-8.009, -4.052, 9.732], [-8.008, -7.938, 9.839], [-8.009, -11.869, 9.895], [-8.008, -0.169, 9.979], [-4.007, -3.925, 10.0], [-4.007, -8.068, 10.006], [-8.022, -5.936, 11.103], [-8.003, -9.862, 11.209], [-8.002, -2.308, 11.378], [-3.999, -10.201, 11.396], [-4.003, -1.756, 11.479], [-4.007, -5.988, 11.46], [-8.01, -5.537, 13.763], [-5.364, -10.307, 13.814], [-10.664, -10.307, 13.824], [-8.013, -10.318, 13.853], [-5.375, -5.52, 13.834], [-2.644, -5.52, 13.836], [-6.668, -3.124, 13.831], [-1.353, -3.126, 13.83], [-2.649, -0.723, 13.874], [-5.37, -0.716, 13.883], [-4.009, -3.114, 13.949], [-8.014, -0.667, 13.969], [-9.344, -7.924, 13.995], [-6.688, -7.925, 13.997], [-4.013, -7.913, 14.014], [-6.693, -6.307, 16.122], [-4.012, -6.304, 16.123], [-6.679, -11.12, 16.13], [-6.679, -1.52, 16.117], [-2.669, -3.92, 16.138], [-4.014, -1.513, 16.151], [-8.015, -3.913, 16.137], [-9.337, -6.304, 16.15], [-4.015, -11.093, 16.166], [-1.349, -1.518, 16.146], [-9.353, -11.118, 16.165], [-10.679, -8.734, 16.171], [-5.355, -3.919, 16.171], [-5.359, -8.734, 16.205], [-8.019, -8.745, 16.24], [-6.682, -9.552, 18.428], [-2.669, -7.139, 18.39], [-6.686, -4.733, 18.396], [-2.676, -2.341, 18.394], [-10.683, -11.945, 18.395], [-9.361, -9.534, 18.432], [-5.353, -7.126, 18.395], [-9.352, -4.725, 18.399], [-5.351, -2.325, 18.401], [-5.353, -11.934, 18.403], [-4.019, -9.538, 18.425], [-8.014, -7.135, 18.418], [-4.017, -4.738, 18.401], [-8.019, -2.332, 18.391], [-8.02, -11.938, 18.408], [-9.349, -11.119, 20.642], [-5.347, -8.71, 20.644], [-9.35, -6.312, 20.636], [-5.347, -3.912, 20.636], [-1.345, -1.512, 20.632], [-8.014, -8.711, 20.655], [-4.01, -6.312, 20.639], [-8.015, -3.909, 20.636], [-4.01, -1.512, 20.642], [-4.01, -11.116, 20.643], [-10.687, -8.715, 20.653], [-6.682, -6.313, 20.639], [-2.683, -3.915, 20.64], [-6.684, -1.515, 20.634], [-6.684, -11.121, 20.65], [-8.018, -10.292, 22.872], [-4.016, -7.89, 22.875], [-8.019, -5.49, 22.866], [-4.017, -3.089, 22.867], [-8.02, -0.688, 22.866], [-9.349, -7.902, 22.882], [-5.346, -5.502, 22.875], [-1.346, -3.1, 22.873], [-5.347, -0.7, 22.874], [-5.345, -10.305, 22.878], [-10.684, -10.295, 22.886], [-6.683, -7.894, 22.884], [-2.679, -5.493, 22.883], [-6.684, -3.092, 22.876], [-2.68, -0.691, 22.882], [-9.351, -11.114, 25.108], [-5.349, -8.713, 25.107], [-9.352, -6.311, 25.11], [-5.349, -3.91, 25.102], [-1.348, -1.506, 25.106], [-10.685, -8.712, 25.115], [-6.685, -6.314, 25.104], [-2.681, -3.909, 25.109], [-6.684, -1.509, 25.1], [-6.684, -11.116, 25.111], [-8.015, -8.717, 25.118], [-4.013, -6.315, 25.121], [-8.016, -3.913, 25.108], [-4.013, -1.511, 25.112], [-4.014, -11.116, 25.118], [-6.679, -9.545, 27.341], [-2.676, -7.14, 27.354], [-6.68, -4.737, 27.326], [-2.674, -2.339, 27.345], [-10.685, -11.943, 27.331], [-9.353, -9.524, 27.352], [-5.348, -7.119, 27.343], [-9.352, -4.724, 27.346], [-5.344, -2.318, 27.332], [-5.349, -11.926, 27.352], [-4.012, -9.531, 27.357], [-8.017, -7.136, 27.349], [-4.012, -4.731, 27.352], [-8.018, -2.332, 27.338], [-8.02, -11.938, 27.356]]}, "structure_relaxed_in_r2scan": {"lattice_angstrom": [[-8.005, 0.0, 0.0], [-4.002, -12.007, 0.0], [1.309, -4.632, 45.728]], "species": ["Al", "Al", "Al", "Mo", "Al", "Al", "Al", "Al", "Mo", "Al", "Al", "Al", "Mo", "Mo", "Mo", "Al", "Al", "Al", "Al", "Al", "Al", "Al", "Al", "Al", "Al", "Al", "Al", "Al", "Al", "Al", "Te", "Te", "Te", "Te", "Te", "Te", "Be", "Be", "Be", "Be", "Be", "Be", "Te", "Te", "Te", "Te", "Te", "Te", "Be", "Be", "Be", "Be", "Be", "Be", "Te", "Te", "Te", "Te", "Te", "Te", "Be", "Be", "Be", "Be", "Be", "Be", "Te", "Te", "Te", "Te", "Te", "Te", "Be", "Be", "Be", "Be", "Be", "Be", "Te", "Te", "Te", "Te", "Te", "Te", "Be", "Be", "Be", "Be", "Be", "Be", "Te", "Te", "Te", "Te", "Te", "Te", "Be", "Be", "Be", "Be", "Be", "Be", "Te", "Te", "Te", "Te", "Te", "Te", "Be", "Be", "Be", "Be", "Be", "Be", "Te", "Te", "Te", "Te", "Te", "Te", "Be", "Be", "Be", "Be", "Be", "Be", "Te", "Te", "Te", "Te", "Te", "Te", "Al", "Al", "Al", "Al", "Al", "Al", "Al", "Al", "Al", "Al", "Al", "Al", "Al", "Al", "Al", "Al", "Mo", "Al", "Al", "Al", "Mo", "Mo", "Al", "Mo", "Al", "Al", "Al", "Al", "Al", "Mo", "Al", "Al", "Al", "Al", "Al", "Al", "Al", "Al", "Al", "Al", "Al", "Al", "Al", "Al", "Al", "Al", "Al", "Al", "Al", "Al", "Al", "Al", "Al", "Al", "Al", "Mo", "Mo", "Mo", "Mo", "Mo", "Al", "Al", "Al", "Al", "Al", "Al", "Al", "Al", "Al", "Al", "Al", "Al", "Al", "Al", "Al", "Al", "Al", "Al", "Al", "Al", "Al", "Al", "Al", "Al", "Al", "Mo", "Mo", "Mo", "Mo", "Mo", "Al", "Al", "Al", "Al", "Al", "Al", "Al", "Al", "Al", "Al", "Al", "Al", "Al", "Al", "Al"], "cartesian_positions_angstrom": [[-6.658, -4.066, -16.194], [-10.653, -11.275, -16.199], [-2.653, -6.473, -16.179], [-3.99, -8.891, -16.118], [-6.662, -8.875, -16.162], [-2.655, -1.676, -16.162], [-9.324, -4.066, -16.159], [-5.323, -11.278, -16.16], [-7.985, -1.669, -16.126], [-5.319, -6.479, -16.142], [-9.317, -8.876, -16.14], [-5.313, -1.671, -16.135], [-3.993, -4.088, -16.106], [-7.991, -11.27, -16.094], [-7.992, -6.478, -16.094], [-10.621, -8.054, -13.919], [-5.357, -8.056, -13.918], [-1.347, -0.854, -13.91], [-6.631, -0.856, -13.912], [-5.36, -3.259, -13.904], [-2.622, -3.27, -13.888], [-6.639, -5.641, -13.902], [-9.347, -5.626, -13.91], [-9.356, -10.471, -13.893], [-6.632, -10.483, -13.88], [-3.991, -0.837, -13.777], [-7.995, -3.238, -13.832], [-3.992, -10.483, -13.826], [-7.993, -8.038, -13.674], [-3.988, -5.676, -13.748], [-8.0, -6.192, -11.393], [-7.994, -1.881, -11.399], [-3.986, -2.087, -11.321], [-7.995, -10.141, -11.33], [-3.992, -9.706, -11.273], [-3.996, -5.858, -11.109], [-1.992, -2.01, -9.928], [-5.991, -2.005, -9.935], [-5.987, -10.001, -9.915], [-10.005, -9.995, -9.914], [-9.988, -6.006, -9.872], [-6.011, -6.014, -9.876], [-6.007, -0.004, -8.513], [-1.986, -0.007, -8.511], [-6.048, -3.99, -8.493], [-1.946, -3.99, -8.486], [-6.026, -8.014, -8.468], [-9.975, -8.01, -8.466], [-4.0, -4.002, -7.108], [-3.998, -0.001, -7.093], [-3.999, -8.009, -7.077], [0.005, -0.006, -7.079], [-8.001, -8.004, -7.038], [-7.999, -3.98, -7.036], [-8.003, -5.996, -5.646], [-8.003, -1.986, -5.644], [-4.002, -5.999, -5.675], [-4.001, -2.005, -5.677], [-8.003, -10.017, -5.656], [-4.001, -10.008, -5.665], [-6.004, -10.006, -4.245], [-6.004, -6.004, -4.245], [-10.006, -10.006, -4.245], [-2.001, -6.004, -4.245], [-2.001, -2.001, -4.245], [-6.004, -2.001, -4.245], [-6.004, -8.005, -2.83], [-6.004, -4.002, -2.83], [-10.006, -8.005, -2.83], [-2.001, -4.002, -2.83], [-2.001, 0.0, -2.83], [-6.004, 0.0, -2.83], [-4.002, -12.007, -1.415], [-4.002, -8.005, -1.415], [-8.005, -12.007, -1.415], [-8.005, -8.005, -1.415], [-8.005, -4.002, -1.415], [-4.002, -4.002, -1.415], [-4.002, -10.006, 0.0], [-4.002, -6.004, 0.0], [-8.005, -10.006, 0.0], [-8.005, -6.004, 0.0], [-8.005, -2.001, 0.0], [-4.002, -2.001, 0.0], [-6.004, -2.001, 1.415], [-10.006, -10.006, 1.415], [-2.001, -2.001, 1.415], [-6.004, -10.006, 1.415], [-6.004, -6.004, 1.415], [-2.001, -6.004, 1.415], [-6.004, 0.0, 2.83], [-10.006, -8.005, 2.83], [-2.001, 0.0, 2.83], [-6.004, -8.005, 2.83], [-6.004, -4.002, 2.83], [-2.001, -4.002, 2.83], [-4.002, -4.002, 4.245], [-8.005, -12.007, 4.245], [-8.005, -4.002, 4.245], [-4.002, -12.007, 4.245], [-4.002, -8.005, 4.245], [-8.005, -8.005, 4.245], [-4.004, -1.991, 5.633], [-8.006, -10.013, 5.685], [-8.006, -2.006, 5.656], [-4.004, -10.016, 5.649], [-4.004, -6.007, 5.63], [-8.006, -6.006, 5.684], [-2.021, -2.0, 7.052], [-5.988, -2.002, 7.054], [-5.966, -6.011, 7.074], [-2.043, -6.01, 7.073], [-10.035, -10.022, 7.089], [-5.977, -10.024, 7.09], [-2.062, -3.987, 8.459], [-5.954, -3.988, 8.463], [-5.959, -8.015, 8.488], [-10.056, -8.014, 8.487], [-6.025, -0.038, 8.508], [-1.982, -0.039, 8.509], [-8.014, -4.076, 9.74], [-8.007, -7.97, 9.817], [-8.006, -11.905, 9.889], [-8.004, -0.174, 9.981], [-4.007, -3.933, 9.981], [-4.006, -8.068, 9.999], [-8.023, -5.984, 11.08], [-8.008, -9.9, 11.177], [-8.008, -2.311, 11.345], [-3.999, -10.186, 11.377], [-4.005, -1.814, 11.439], [-4.009, -5.982, 11.418], [-8.017, -5.517, 13.733], [-5.368, -10.348, 13.802], [-10.666, -10.33, 13.826], [-8.015, -10.286, 13.829], [-5.383, -5.53, 13.824], [-2.645, -5.516, 13.832], [-6.669, -3.128, 13.822], [-1.362, -3.137, 13.819], [-2.652, -0.718, 13.889], [-5.378, -0.715, 13.898], [-4.011, -3.107, 13.974], [-8.02, -0.686, 13.979], [-9.352, -7.908, 13.953], [-6.685, -7.908, 13.953], [-4.017, -7.912, 14.011], [-6.698, -6.296, 16.127], [-4.013, -6.278, 16.154], [-6.677, -11.105, 16.157], [-6.68, -1.513, 16.16], [-2.659, -3.901, 16.176], [-4.013, -1.491, 16.174], [-8.01, -3.894, 16.179], [-9.34, -6.296, 16.161], [-4.01, -11.078, 16.167], [-1.352, -1.514, 16.187], [-9.354, -11.107, 16.196], [-10.668, -8.717, 16.195], [-5.362, -3.904, 16.212], [-5.361, -8.713, 16.23], [-8.013, -8.726, 16.223], [-6.68, -9.549, 18.409], [-2.683, -7.143, 18.392], [-6.687, -4.742, 18.4], [-2.686, -2.346, 18.402], [-10.688, -11.95, 18.402], [-9.348, -9.517, 18.424], [-5.349, -7.11, 18.403], [-9.353, -4.71, 18.415], [-5.344, -2.309, 18.414], [-5.346, -11.919, 18.408], [-3.999, -9.549, 18.431], [-8.009, -7.133, 18.418], [-3.996, -4.744, 18.422], [-8.007, -2.338, 18.411], [-8.0, -11.941, 18.418], [-9.341, -11.113, 20.65], [-5.337, -8.702, 20.645], [-9.344, -6.305, 20.644], [-5.34, -3.906, 20.646], [-1.338, -1.503, 20.643], [-8.009, -8.702, 20.655], [-4.006, -6.306, 20.64], [-8.014, -3.903, 20.649], [-4.007, -1.503, 20.641], [-4.008, -11.11, 20.649], [-10.676, -8.707, 20.656], [-6.675, -6.304, 20.648], [-2.674, -3.903, 20.663], [-6.678, -1.507, 20.653], [-6.673, -11.103, 20.653], [-8.013, -10.274, 22.877], [-4.01, -7.873, 22.874], [-8.014, -5.47, 22.875], [-4.01, -3.07, 22.875], [-8.014, -0.67, 22.875], [-9.35, -7.893, 22.883], [-5.345, -5.493, 22.878], [-1.345, -3.091, 22.886], [-5.348, -0.693, 22.881], [-5.346, -10.293, 22.882], [-10.689, -10.274, 22.89], [-6.687, -7.872, 22.892], [-2.686, -5.47, 22.889], [-6.687, -3.072, 22.888], [-2.685, -0.669, 22.888], [-9.357, -11.11, 25.111], [-5.356, -8.709, 25.111], [-9.358, -6.304, 25.112], [-5.354, -3.906, 25.107], [-1.355, -1.501, 25.115], [-10.688, -8.706, 25.12], [-6.687, -6.304, 25.12], [-2.684, -3.904, 25.119], [-6.688, -1.502, 25.119], [-6.688, -11.109, 25.126], [-8.022, -8.705, 25.11], [-4.018, -6.306, 25.114], [-8.02, -3.9, 25.116], [-4.02, -1.502, 25.111], [-4.018, -11.105, 25.114], [-6.702, -9.558, 27.344], [-2.694, -7.148, 27.35], [-6.699, -4.745, 27.337], [-2.697, -2.348, 27.346], [-10.697, -11.948, 27.343], [-9.354, -9.509, 27.35], [-5.355, -7.11, 27.349], [-9.354, -4.711, 27.356], [-5.355, -2.306, 27.352], [-5.352, -11.916, 27.361], [-4.006, -9.551, 27.362], [-8.009, -7.145, 27.356], [-4.004, -4.746, 27.356], [-8.013, -2.341, 27.364], [-8.005, -11.95, 27.36]]}}], "notes_on_the_results": {"notes": ["in cell 1 the two interfaces together are rich in the semiconductor's anions, as the search could choose among a face's endings and add atoms; a real contact with fewer to draw on could have another barrier", "the search could add or remove atoms at the chemical potentials given, as if from a reservoir, and the interface energy includes what that gained; had the two crystals been their only source, with pure elements left over, the same cells would give 1.70 J/m², or less if those elements reacted in turn"]}, "run_times": ["structure search with the learned potential PET-MAD (237 atoms): 1,479 s on 16 vCPUs (AMD EPYC).", "r²SCAN relaxation in our DFT code (237 atoms): 400 s on 16 vCPUs (AMD EPYC).", "r²SCAN single point in our DFT code (237 atoms): 697 s on 60 vCPUs (Intel Xeon)."]}